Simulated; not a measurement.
{"property": "charge levels of a point defect", "host": "silicon", "formula": "Si", "space_group": "Fd-3m", "defect": "a vacancy of Si", "symbol": "v_Si", "method": "The defects' values and the gaps are calculated by DFT, and not measured. The main ones are the hybrid HSE06's, with r²SCAN's beside them where those were obtained. The program is the DFT code, a plane-wave PAW code, at 420 eV, with one mean-value k-point in each supercell. In every functional the cell is held at r²SCAN's lattice, and the host's sites and the distances between them are r²SCAN's. At each charge r²SCAN relaxed many starts in the small cell (sites, bonds made or broken, spins and random moves), and the best of those in the main cell. HSE06 then relaxed the best few at the charges that might be stable, with further starts where a carrier might settle on one atom. In the main cell the lowest states' energies add r²SCAN's change from that k-point to a 2×2×2 mesh. Charged cells have Kumagai and Oba's correction (Phys. Rev. B 89, 195205), by our own code, with the static permittivity. Band edges are the perfect crystal's in the same functional, a hybrid's from a coarse mesh plus r²SCAN's change to a fine one, and they aren't shifted to the measured gap. As a check of the size, r²SCAN's lowest structures were relaxed again in the large cell. There is no spin–orbit coupling, dispersion term or vibrational energy. Each run's spin is collinear and fixed. Open shells with no net spin were tried only on dangling bonds in a covalent crystal, or where some moments had turned over by themselves. Holes on separate anions were mostly tried only with parallel spins, so their net spin is undecided.", "known_error": "Against 60 measured levels of pairs, most of them in Si and none a deep one in an oxide, this method's HSE06 missed by 0.09 eV on average and by at most 0.42, so close levels or spins may be in the wrong order, and 14 of the 60 came out metastable or at or beyond a band's edge. Against 18 measured binding energies HSE06 missed by 0.21 eV on average and by at most 0.74, nearly always binding too strongly. Other functionals' values weren't checked against measurements. Levels in wide-gap oxides and nitrides are probably less sure, since they move with the share of exact exchange. The large cell moved about 95% of r²SCAN's levels and bindings by 0.09 eV or less, though it tends to move a layered host's further. Searching 61 defects again, with three times the random moves, found a lower state in HSE06 for 5 of them, by 0.2 to 0.5 eV, and at 7 of 183 stable charges.", "definitions": "Each charge has the lowest sites, shape and spin that were found for it, so a level may join states on unlike sites. Levels are thermodynamic. Stable charges, structures and unlabelled values are HSE06's. A level at or just beyond an edge is of a localised state, and may lie inside the real gap, above all where HSE06's is too narrow. Another functional's values are for the same charges, from its own valence band, and may lie outside its own gap. They're left out where no such state was obtained in it, or its lowest isn't counted. A state isn't counted if a carrier has over 30% of its weight spread on the far half of the atoms, so shallow, hydrogen-like levels are missing, and such a donor or acceptor shows as charged across the gap. Nor is one in which the host breaks down at an extreme charge, by joining its anions with more holes than the parts bring or by further atoms leaving their sites, though most that have a milder charge's shape do count, as do most pairs with v_O at +2. Such states weren't searched in full. A state's energy is its cell's less the perfect cell's, with its electrons exchanged at the valence band's top and no reservoir for its atoms. Its nearest atoms are in Å from its middle. An atom's moment is the spin in its share of the cell, which can be a neighbour's dangling bond's. A small v is a vacancy.", "notes_with_values_in_HSE06_unless_they_name_another_method": ["Some of these results are doubtful; see the notes after them."], "band_gap_eV": {"HSE06": 1.14, "r2SCAN": 0.77}, "stable_charges_in_HSE06": [2, 1, 0, -1, -2], "charge_transition_levels": [{"transition": "(+2/+1)", "above_valence_band_eV": {"HSE06": 0.09, "r2SCAN": -0.12, "r2SCAN_in_the_large_cell": -0.12}, "below_conduction_band_in_HSE06_eV": 1.05}, {"transition": "(+1/0)", "above_valence_band_eV": {"HSE06": 0.15, "r2SCAN": 0.06, "r2SCAN_in_the_large_cell": 0.08}, "below_conduction_band_in_HSE06_eV": 1.0}, {"transition": "(0/-1)", "above_valence_band_eV": {"HSE06": 0.71, "r2SCAN": 0.46, "r2SCAN_in_the_large_cell": 0.48}, "below_conduction_band_in_HSE06_eV": 0.43}, {"transition": "(-1/-2)", "above_valence_band_eV": {"HSE06": 0.99, "r2SCAN": 0.79, "r2SCAN_in_the_large_cell": 0.75}, "below_conduction_band_in_HSE06_eV": 0.16}], "states": [{"method": "HSE06, with r²SCAN's change to the finer mesh in its energy", "charge": 2, "stable_for_fermi_levels_eV": [0.0, 0.09], "net_spin_μB": 0, "structure": "A 4-fold site of Si is empty.", "energy_eV": {"HSE06": 640.325}, "of_which_Kumagai_Oba_correction_eV": 0.252, "nearest_atoms": ["Si 1.39 -1.39 -1.39", "Si -1.39 1.39 -1.39", "Si 1.39 1.39 1.39", "Si -1.43 -1.43 1.43"]}, {"method": "HSE06, with r²SCAN's change to the finer mesh in its energy", "charge": 1, "stable_for_fermi_levels_eV": [0.09, 0.15], "net_spin_μB": 1, "structure": "A 4-fold site of Si is empty. Its largest moments, in μB, are 0.55 on Si.", "energy_eV": {"HSE06": 640.42}, "of_which_Kumagai_Oba_correction_eV": 0.03, "nearest_atoms": ["Si 1.34 -1.26 -1.34", "Si -1.27 1.35 -1.35", "Si 1.35 1.35 1.27", "Si -1.37 -1.37 1.37"]}, {"method": "HSE06, with r²SCAN's change to the finer mesh in its energy", "charge": 0, "stable_for_fermi_levels_eV": [0.15, 0.71], "net_spin_μB": 0, "structure": "A 4-fold site of Si is empty.", "energy_eV": {"HSE06": 640.566}, "of_which_Kumagai_Oba_correction_eV": 0, "nearest_atoms": ["Si -1.43 1.04 -1.04", "Si -1.44 -1.04 1.04", "Si 1.43 -1.06 -1.08", "Si 1.43 1.08 1.06"], "next_state_found": {"method": "HSE06, with r²SCAN's change to the finer mesh in its energy", "higher_by_eV": {"HSE06": 0.02}, "net_spin_μB": 0, "structure": "A 4-fold site of Si is empty. Its largest moments, in μB, are 0.52 on Si and -0.51 on Si. With opposed moments it may be a broken-symmetry stand-in, in which case the true spin state and the gaps to other spins may differ."}}, {"method": "HSE06, with r²SCAN's change to the finer mesh in its energy", "charge": -1, "stable_for_fermi_levels_eV": [0.71, 0.99], "net_spin_μB": 3, "structure": "A 4-fold site of Si is empty. Its largest moments, in μB, are 0.44 on Si, 0.44 on Si, 0.44 on Si and 0.43 on Si.", "energy_eV": {"HSE06": 641.276}, "of_which_Kumagai_Oba_correction_eV": 0.156, "nearest_atoms": ["Si -1.24 -1.24 1.24", "Si 1.26 1.26 1.27", "Si -1.27 1.26 -1.26", "Si 1.26 -1.27 -1.26"], "next_state_found": {"method": "HSE06, with r²SCAN's change to the finer mesh in its energy", "higher_by_eV": {"HSE06": 0.06}, "net_spin_μB": 1, "structure": "A 4-fold site of Si is empty. Its largest moments, in μB, are 0.32 on Si and 0.19 on Si."}}, {"method": "HSE06, with r²SCAN's change to the finer mesh in its energy", "charge": -2, "stable_for_fermi_levels_eV": [0.99, 1.14], "net_spin_μB": 0, "structure": "One Si lies between the sites, with 6 Si at 2.65 to 2.66 Å. A 4-fold site of Si is empty, 1.18 Å from the Si. A 4-fold site of Si is empty, 1.18 Å from the Si. The two empty sites are 2.36 Å apart.", "energy_eV": {"HSE06": 642.264}, "of_which_Kumagai_Oba_correction_eV": 0.506, "nearest_atoms": ["Si 0.00 0.00 0.00", "Si 1.81 0.69 -1.81", "Si -1.81 -0.69 1.81", "Si 1.81 -1.80 0.71", "Si -0.71 -1.80 -1.81", "Si 0.71 1.80 1.81", "Si -1.81 1.80 -0.71"], "next_state_found": {"method": "HSE06, with r²SCAN's change to the finer mesh in its energy", "higher_by_eV": {"HSE06": 0.27}, "net_spin_μB": 2, "structure": "A 4-fold site of Si is empty. Its largest moments, in μB, are 0.37 on Si, 0.35 on Si and 0.35 on Si."}}, {"method": "HSE06, with r²SCAN's change to the finer mesh in its energy", "charge": -3, "stable_for_fermi_levels_eV": null, "net_spin_μB": 1, "structure": "One Si lies between the sites, with 6 Si at 2.65 to 2.66 Å. A 4-fold site of Si is empty, 1.18 Å from the Si. A 4-fold site of Si is empty, 1.18 Å from the Si. The two empty sites are 2.36 Å apart. Its largest moments, in μB, are 0.13 on Si.", "energy_eV": {"HSE06": 643.88}, "of_which_Kumagai_Oba_correction_eV": 1.028}], "search": {"charges_tried": [-4, -3, -2, -1, 0, 1, 2, 3, 4], "r2SCAN_relaxations_in_the_small_cell": 500, "r2SCAN_relaxations_in_the_main_cell": 71, "HSE06_relaxations": 17}, "host_crystal": {"lattice": "relaxed in r²SCAN", "primitive_cell_Å": ["0.0000 2.7221 -2.7221", "-2.7221 -2.7221 0.0000", "0.0000 2.7221 2.7221"], "atoms_Å": ["Si -2.0415 0.6805 -2.0416", "Si -0.6805 2.0416 2.0416"], "static_permittivity_in_r2SCAN_xx_yy_zz": [11.7, 11.7, 11.7], "supercells": {"small": {"atoms": 64, "nearest_image_Å": 10.9}, "main": {"atoms": 216, "nearest_image_Å": 16.3, "matrix": [[-3, -6, -3], [-3, 0, 3], [-3, 0, -3]], "k_point": [0.23, -0.23, -0.25]}, "large": {"atoms": 512, "nearest_image_Å": 21.8}}}, "notes_on_the_results": {"notes_with_values_in_HSE06_unless_they_name_another_method": ["v_Si(0) has another spin within 0.1 eV, so its spin is undecided.", "v_Si(-1) has another spin within 0.1 eV, so its spin is undecided.", "v_Si(-2) has more of the host's atoms off their sites than at 0, so its further carriers may be held by the rearranged host as much as by the defect."]}, "run_times": ["search of many r²SCAN relaxations, four at a time, in the small cell, 9 runs (63 atoms): 382 to 891 s each on 16 vCPUs (AMD EPYC).", "r²SCAN relaxation, in the main cell, 72 runs: 70 to 633 s each on 8 vCPUs (AMD EPYC).", "HSE06 band edges, in the primitive cell (2 atoms): 7 s on 32 vCPUs (AMD EPYC).", "r²SCAN band edges, in the primitive cell, 2 runs (2 atoms): 6 to 14 s each on 32 vCPUs (AMD EPYC).", "HSE06 relaxation, in the main cell, 18 runs: 7 to 27 s each on one H100.", "r²SCAN single point, in the main cell on 2×2×2 k-points, 26 runs: 87 to 320 s each on 16 vCPUs (AMD EPYC).", "r²SCAN single point, in the main cell, 12 runs: 53 to 224 s each on 8 vCPUs (AMD EPYC).", "r²SCAN relaxation, in the large cell: 113 s on 32 vCPUs (AMD EPYC).", "r²SCAN relaxation, in the large cell, 6 runs: 8 to 16 s each on one H100."]}